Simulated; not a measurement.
{"material": "amorphous ZrO₂", "defect": "Ti in place of Zr", "method": "These results are calculated by density functional theory, in the hybrid HSE06 unless a key names another functional. The film is modelled by 6 periodic cells, with no surface, which were chosen from 12 for a low energy and a wide gap. First the learned potential PET-MAD-S 1.6 quenched them from the melt at about 70 K/ps, with springs to keep hot anions from pairing. r²SCAN then aged each by keeping whichever of over 100 local disturbances lowered it, and r²SCAN+rVV10 relaxed it to zero stress. Plain r²SCAN then relaxed its atoms once more. Each site is a random Zr atom of a cell. The film only relaxes about the defect, and isn't melted or annealed with it, so an impurity that was there during growth may be bonded otherwise. Our plane-wave PAW DFT code relaxed each charge at fixed volume and spin, first in r²SCAN (500 eV) from distorted starts and from the neighbouring charges' structures, and then in HSE06 (450 eV) from the best of those, at Γ. Spin–orbit coupling and zero-point motion are left out. Charged cells have Kumagai and Oba's correction, and vertical levels that of Gake et al., both in our own code, with the film's dielectric constants from perturbation theory in r²SCAN, at Γ in one to three of its cells.", "known_error": "In our tests, mostly on vacancies, H and main-group guests in oxides and nitrides, a site's thermodynamic level in HSE06 moved by 0.05 eV in VASP at the same structures (root mean square), by 0.2 in a cell four times as large, and by 0.2 with 60% more starts, which moved a mean of six sites by 0.1. Most hardly moved, and a few by 1 eV or more. Those starts moved HSE06's vertical levels by 0.4 eV, and formation energies in both HSE06 and r²SCAN by 0.2, apart from two sites in Si₃N₄. Where we compared them, HSE06's gaps of such cells lay from about 1.5 eV under measured ones (SiO₂ and AlN) to about 1 over (Nb₂O₅), so whether a level near an edge is in a real film's gap isn't settled.", "check_against_measurements": "In HSE06, eleven vertical levels in amorphous oxides were 0.9 eV from measured absorption, photoemission and detrapping energies (root mean square), which misses our bar of 0.6, though an absorption also has the attraction that these leave out. The error in a change was 1.2 eV, against 2.1 for predicting none. HSE06's thermodynamic levels in two silicate glasses failed against redox potentials in melts: under 80% of pairs were in order, and changes were worse than predicting none. A melt compensates each charge and these cells don't, and the errors follow the defect's charge, by about 1 eV for each unit.", "definitions": "A level is the Fermi level at which two relaxed charges are equal in energy, whatever barrier lies between them. A vertical level keeps the atoms of its first charge, and has no attraction between electron and hole. Each method's edges are its own highest filled and lowest empty levels of the same cell with nothing added. They can be tail states, and they and the film's own traps can lie on the miscoordinated atoms that a fast quench leaves. U is the level at which a charge gains an electron less that at which it loses one. It is given only at sites where every carrier is on or beside the defect, and the spin on the Ti changes in both steps with no bond between anions made or broken, so its mean needn't be the difference of the mean levels. A carrier counts as spread if under about half of it lies in a sphere of 15 atoms' volume. So small a cell can't hold a shallow, hydrogen-like state. A state with no unpaired electron is spin-restricted. Each method has its own state of each charge, which is the lowest that it found, except that one with a spread carrier has to be 0.7 eV lower to count, and one with a carrier trapped elsewhere 0.5 eV. Charges that weren't tried can be lower, as the film itself can trap further carriers. A bond is any contact within 0.45 Å of the covalent radii's sum that no third atom bridges at over 80°. Formation energies have the Fermi level at the method's own valence edge, and exchange atoms with ω-Ti and ω-Zr. They leave out what the glass itself gained, where undoing the defect shows a gain. If the Ti held all the change, its formal valence would be the charge plus 4. An atom's spin or share is that in its Voronoi cell.", "charges_tried": ["+1", "0", "−1", "−2"], "site": "3 of 6", "place_angstrom": [9.7, 6.71, 8.46], "bonds_of_the_Zr_that_was_there_in_r2scan": "O at 2.06, O at 2.06, O at 2.10, O at 2.15, O at 2.20, O at 2.21 Å", "the_host_cells_atoms_by_number_of_bonds_in_r2scan": {"O": {"2": 2, "3": 44, "4": 26}, "Zr": {"5": 1, "6": 14, "7": 17, "8": 4}}, "structure_before_relaxing_made_from_the_r2scan_host": {"lattice_angstrom": [[10.934, -0.122, 0.162], [-0.114, 11.28, 0.072], [0.161, 0.07, 10.862]], "positions_angstrom": {"O1": [3.13, 9.31, 3.2], "O2": [2.6, 5.38, 9.8], "O3": [5.47, 4.79, 5.38], "O4": [10.8, 6.61, 10.31], "O5": [4.55, 7.03, 3.26], "O6": [2.62, 10.76, 8.12], "O7": [4.6, 0.75, 9.43], "O8": [3.43, 4.46, 2.07], "O9": [6.38, 7.21, 7.99], "O10": [10.29, 1.44, 11.53], "O11": [7.09, 6.42, 3.68], "O12": [6.81, 1.28, 4.74], "O13": [9.45, -0.11, 6.65], "O14": [0.7, 9.49, 3.93], "O15": [7.52, 9.7, 7.96], "O16": [8.4, 7.69, 9.93], "O17": [2.09, 2.19, 8.44], "O18": [2.09, 0.56, 2.9], "O19": [9.95, 2.79, 7.47], "O20": [8.09, 10.7, 4.19], "O21": [4.83, 9.09, 8.9], "O22": [7.8, 10.85, 10.19], "O23": [1.36, 7.56, 6.01], "O24": [4.35, 2.72, 0.36], "O25": [3.5, 4.63, 7.32], "O26": [9.49, 7.07, 3.08], "O27": [10.01, 9.75, 10.71], "O28": [7.24, 2.45, 10.12], "O29": [2.85, 8.97, 0.73], "O30": [9.56, 6.37, 6.43], "O31": [8.59, 5.69, 1.14], "O32": [11.3, 3.45, 9.98], "O33": [6.01, 9.33, 2.89], "O34": [0.92, 5.54, 1.14], "O35": [10.4, 11.09, 2.65], "O36": [4.42, 11.37, 4.52], "O37": [10.81, 5.21, 4.39], "O38": [1.76, 3.09, 3.58], "O39": [4.76, 0.81, 1.92], "O40": [8.69, 3.93, 5.16], "O41": [4.44, 7.04, 6.27], "O42": [0.84, 10.7, 6.16], "O43": [-0.87, 3.77, 2.12], "O44": [10.79, 1.36, 4.8], "O45": [3.03, 5.32, 4.55], "O46": [4.48, 3.01, 3.83], "O47": [6.97, 3.86, 3.37], "O48": [7.43, 1.69, 7.17], "O49": [7.08, 4.29, 7.31], "O50": [3.61, 6.7, 0.73], "O51": [1.58, 7.08, 3.39], "O52": [0.49, 8.33, 1.2], "O53": [8.52, -2.15, 1.88], "O54": [2.6, 1.38, 5.91], "O55": [9.32, 8.7, 5.12], "O56": [7.27, 0.68, 1.59], "O57": [3.28, 9.25, 5.98], "O58": [-0.09, 0.63, 8.6], "O59": [2.0, -0.06, 10.96], "O60": [5.85, 5.12, 1.22], "O61": [8.75, 4.98, 9.45], "O62": [4.89, 2.57, 6.55], "O63": [2.16, 8.43, 9.18], "O64": [5.61, 5.13, 9.49], "O65": [1.75, 2.48, 11.95], "O66": [5.15, 10.12, 0.27], "O67": [11.18, 5.35, 8.0], "O68": [6.61, 9.12, 5.47], "O69": [5.36, 10.92, 7.0], "O70": [6.27, 7.72, 11.27], "O71": [10.48, 8.63, 8.12], "O72": [1.26, 3.57, 6.27], "Zr73": [6.75, 3.14, 5.47], "Zr74": [10.09, 10.6, 4.74], "Zr75": [8.11, 3.04, 8.47], "Zr76": [9.52, 7.8, 0.93], "Zr77": [0.22, 1.96, 2.57], "Zr78": [1.01, 1.56, 10.16], "Zr79": [1.61, 5.07, 3.0], "Zr80": [6.15, 0.06, 3.25], "Zr81": [8.96, -0.27, 1.03], "Zr82": [0.53, 1.47, 6.7], "Zr83": [10.26, 4.59, 0.39], "Zr84": [1.49, 9.95, 1.99], "Zr85": [1.77, 4.26, 8.33], "Zr86": [3.31, 3.48, 5.48], "Zr87": [4.24, 4.82, 10.97], "Zr88": [5.41, 5.53, 7.36], "Zr89": [6.99, 5.89, -0.26], "Zr90": [7.69, 8.39, 3.82], "Zr91": [8.64, 5.02, 3.35], "Zr92": [4.13, 0.97, 7.46], "Zr93": [3.44, 10.21, 9.93], "Zr94": [5.26, 5.06, 3.3], "Zr95": [5.36, 8.72, 6.94], "Zr96": [4.59, 8.38, 1.72], "Zr97": [3.38, 2.28, 2.22], "Zr98": [1.96, 7.23, 10.82], "Zr99": [10.34, 4.45, 6.24], "Zr100": [7.32, 11.15, 6.26], "Zr101": [2.62, 10.86, 4.73], "Zr102": [10.79, 7.36, 4.73], "Zr103": [9.37, 10.25, 8.75], "Zr104": [3.12, 7.51, 4.69], "Zr105": [1.57, 9.12, 7.35], "Zr106": [6.62, 9.15, 9.83], "Zr107": [5.93, 1.19, 10.98], "Ti108": [9.7, 6.71, 8.46]}}, "gap_in_hse06_ev": 5.15, "gap_in_r2scan_ev": 3.99, "levels": [{"charges": "+1/0", "above_valence_edge_in_hse06_ev": 1.02, "below_conduction_edge_in_hse06_ev": 4.13, "above_valence_edge_in_r2scan_ev": 0.33, "notes_on_hse06": ["Here a carrier lies mainly on the film's atoms beyond the defect's first neighbours at charge +1, in a trap that the film has anyway or that the defect made."]}, {"charges": "0/−1", "above_valence_edge_in_hse06_ev": 3.43, "below_conduction_edge_in_hse06_ev": 1.71, "above_valence_edge_in_r2scan_ev": 2.96}, {"charges": "−1/−2", "above_valence_edge_in_hse06_ev": 4.59, "below_conduction_edge_in_hse06_ev": 0.56, "above_valence_edge_in_r2scan_ev": 3.77}], "vertical_levels": [{"from_charge": "0", "to_charge": "−1", "above_valence_edge_in_hse06_ev": 4.74, "below_conduction_edge_in_hse06_ev": 0.41}, {"from_charge": "−1", "to_charge": "0", "above_valence_edge_in_hse06_ev": 2.07, "below_conduction_edge_in_hse06_ev": 3.08}, {"from_charge": "−2", "to_charge": "−1", "above_valence_edge_in_hse06_ev": 3.54, "below_conduction_edge_in_hse06_ev": 1.61}], "u_by_charge_in_hse06_ev": {"−1": 1.16}, "states_in_hse06": [{"charge": "+1", "unpaired_electrons": 1, "carriers": "some trapped elsewhere in the film", "lowest_of_the_charges_tried_at_fermi_levels": "below 1.02 eV", "formation_energy_in_r2scan_ev": 1.09, "correction_included_in_hse06_ev": -0.02, "bonds_of_the_added_Ti": "O at 1.76, O at 1.96, O at 2.00, O at 2.06, O at 2.08, O at 2.21 Å", "atoms_with_most_spin": [{"atom": "O36", "spin": 0.77, "from_the_added_atom_angstrom": 8.1, "bonds": "Zr at 2.04, Zr at 2.11 Å"}, {"atom": "O1", "spin": 0.17, "from_the_added_atom_angstrom": 7.3, "bonds": "Zr at 2.20, Zr at 2.22, Zr at 2.38, Zr at 2.39 Å"}], "other_minima": [{"uncorrected_energy_over_this_in_hse06_ev": 0.58, "unpaired_electrons": 1, "carriers": "on or beside the defect"}], "unpaired_electrons_tried_in_either_method": [1], "starts": {"HSE06": 3, "r²SCAN": 9}, "largest_force_ev_per_angstrom": 0.035, "relaxed_positions_of_atoms_that_moved_over_0.15_angstrom": {"O9": [6.23, 7.3, 8.04], "O12": [6.58, 1.25, 4.72], "O22": [7.85, 10.69, 10.14], "O28": [7.19, 2.33, 10.0], "O30": [9.21, 6.2, 6.97], "O36": [4.43, 11.02, 4.4], "O37": [10.81, 5.36, 4.5], "O51": [1.68, 7.11, 3.26], "O69": [5.27, 10.97, 6.89], "O71": [10.46, 8.48, 8.15], "Zr80": [6.26, 0.05, 3.14], "Zr99": [10.31, 4.56, 6.34], "Zr101": [2.43, 10.82, 4.76], "Zr102": [10.92, 7.49, 4.44]}}, {"charge": "0", "unpaired_electrons": 0, "lowest_of_the_charges_tried_at_fermi_levels": "above 1.02 eV and below 3.43 eV", "formation_energy_in_r2scan_ev": 1.42, "bonds_of_the_added_Ti": "O at 1.76, O at 1.96, O at 1.99, O at 2.07, O at 2.07, O at 2.25 Å", "unpaired_electrons_tried_in_either_method": [0], "starts": {"HSE06": 1, "r²SCAN": 8}, "largest_force_ev_per_angstrom": 0.007, "relaxed_positions_of_atoms_that_moved_over_0.15_angstrom": {"O9": [6.25, 7.27, 8.03], "O30": [9.21, 6.21, 6.99], "O37": [10.8, 5.36, 4.52], "O51": [1.68, 7.06, 3.27], "O61": [8.82, 4.9, 9.56], "O67": [11.26, 5.48, 8.05], "Zr99": [10.31, 4.56, 6.37], "Zr102": [10.92, 7.49, 4.46], "Ti108": [9.8, 6.68, 8.59]}}, {"charge": "−1", "unpaired_electrons": 1, "carriers": "on or beside the defect", "lowest_of_the_charges_tried_at_fermi_levels": "above 3.43 eV and below 4.59 eV", "formation_energy_in_r2scan_ev": 4.38, "correction_included_in_hse06_ev": 0.16, "bonds_of_the_added_Ti": "O at 2.01, O at 2.02, O at 2.05, O at 2.09, O at 2.19, O at 2.44 Å", "atoms_with_most_spin": [{"atom": "Ti108", "spin": 0.91}], "unpaired_electrons_tried_in_either_method": [1], "starts": {"HSE06": 1, "r²SCAN": 8}, "largest_force_ev_per_angstrom": 0.012, "relaxed_positions_of_atoms_that_moved_over_0.15_angstrom": {"O28": [7.19, 2.33, 10.03], "O61": [8.79, 4.84, 9.59]}}, {"charge": "−2", "unpaired_electrons": 2, "carriers": "on or beside the defect", "lowest_of_the_charges_tried_at_fermi_levels": "above 4.59 eV", "formation_energy_in_r2scan_ev": 8.15, "correction_included_in_hse06_ev": 0.46, "bonds_of_the_added_Ti": "O at 2.06, O at 2.14, O at 2.17, O at 2.25, O at 2.26, O at 2.40 Å", "atoms_with_most_spin": [{"atom": "Ti108", "spin": 1.54}, {"atom": "Zr99", "spin": 0.11, "from_the_added_atom_angstrom": 3.1, "bonds": "O at 2.03, O at 2.08, O at 2.09, O at 2.09, O at 2.13, O at 2.15 Å"}], "unpaired_electrons_tried_in_either_method": [0, 2], "starts": {"HSE06": 1, "r²SCAN": 11}, "largest_force_ev_per_angstrom": 0.014, "relaxed_positions_of_atoms_that_moved_over_0.15_angstrom": {"O28": [7.19, 2.3, 10.0], "O30": [9.75, 6.46, 6.36], "O61": [8.76, 4.78, 9.69]}}]}